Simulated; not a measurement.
{"property": "XPS core-level shifts at a defect", "host": "zinc-blende BAs", "formula": "BAs", "space_group": "F-43m", "defect": "Sc on a site of B", "symbol": "Sc_B(0)", "charge": 0, "series": ["Core-level shifts of the host's atoms around a guest on a site of B in zinc-blende BAs"], "method": "Every value is calculated by DFT, and not measured, in the plane-wave PAW program VASP 6.6.1. The cell has 216 sites, on a lattice from r²SCAN in our DFT code, with one mean-value k-point, a cutoff of 320 eV and the PAW files As_GW, B_GW and Sc_sv. The start is the lowest state of this charge in an earlier search of many sites, shapes and spins, in r²SCAN and HSE06. Its relaxation is in the meta-GGA r²SCAN, as a closed shell. That state's bonds, charges and core levels are used to choose at most three atoms, within 5.5 Å of the defect. On that structure, r²SCAN, the screened hybrid HSE06 and the GGA PBEsol give each one's binding energy as the difference of two total energies (ΔSCF), without and with a whole core hole. Its electron leaves the cell, the valence electrons relax, and the atoms and the other core electrons are held. The hole has no spin, and there is no spin–orbit coupling. Such an energy holds a constant of the PAW file, so only its shift is given, from a reference in the same supercell. Our own code aligns each cell with the perfect one by its far atoms' core levels, and takes out the potential of a charged defect's images, as Kumagai and Oba's point charges (Phys. Rev. B 89, 195205) in the crystal's calculated static permittivity. The warm-ups start from neutral atoms' density, which in a charged cell draws a harmless warning from VASP's mixer (BRMIX).", "definitions": "A positive shift is to a higher binding energy. It's that between two peaks of one sample, with one Fermi level, in the limit of few defects. A defect that moves the Fermi level also moves all the peaks together, which isn't counted. A charged defect's own potential is counted, with no screening by free carriers or by a nearby defect of the other sign. The initial-state part is from the Kohn–Sham core level in the ground state, and the screening part is the rest, which is negative where the electrons screen the hole better than at the reference. The final state is the one that an SCF with a closed shell reached, and there are no satellites, widths or intensities. Few atoms lie beside a dilute defect, so a shift doesn't show that its peak could be seen. A small v is a vacancy.", "lab_check": "This method missed its lab check, whose mark was a mean miss of 25%. On 36 shifts of a host's atom with one or two known bonds changed, r²SCAN's mean miss was 0.63 eV, or 56% of the measured shifts' mean size (59% in HSE06 and 52% in PBEsol). Of the 34 that were measured at 0.3 eV or more, it gave 33 the right sign and 1 almost no shift, but it gave the smaller shift of Si–H in silicon the wrong sign. All are lines of O, C, Si, Ge or As, so no metal's line was checked, and none was measured at a lone defect in a bulk crystal. They are of the same bond at a surface, at an interface or in a film, where its strain, screening and charge differ. Our shift was too large in 13 of the 14 where our defect was charged (mostly O–H), and too small in 15 of the 22 where it was neutral. On 6 shifts between two forms of a guest, mostly in heavily doped or implanted samples, r²SCAN's mean miss was 2.55 eV (89%), with every sign right. Most of that miss is from two shifts in SiO₂ between forms of opposite charge, which it made about 2.5 times too large.", "known_error": "In our tests in r²SCAN, a cell about twice as large moved 35 shifts at 16 charged defects by a mean 0.02 eV (1.5% of their mean size) and at most 0.08, and 12 shifts at 6 neutral ones by a mean 0.04 eV (6%) and at most 0.15, at a deep defect in silicon. A cutoff of 600 eV with harder PAW files for the light elements moved 20 shifts by a mean 0.01 eV (0.7%). Like atoms' core levels in the perfect cells differ by up to 0.04 eV, and mostly by under 0.01, so a shift of under 0.1 eV means little. Searching 47 defects again, with three times the random moves, found a state that was over 0.1 eV lower at 5 of their 154 stable charges (3%), all in oxides.", "notes": ["Sc's own line isn't given, as this defect is the reference for Sc's other forms in this crystal.", "With one k-point, atoms that should be alike beside a deep defect in silicon can differ in their places and shifts, and the most shifted of them is the one given. This host has shown the same error.", "This PAW file for As freezes the shallow 3d shell that holds the hole, which can put its shifts off, above all beside O or F. ", "In our test on one pair of gas molecules, the frozen core of this PAW file for B made the B 1s shift 7% larger than all-electron ΔSCF's in PySCF."], "lines": [{"line": "As 3d", "atom": "As2", "which": "the As whose bonds the defect changes most, or one of several such, which is on or near a site of its own, 1.9 Å from the nearest part of the defect", "neighbours_in_r²SCAN": "3 B at 2.10 Å and 1 Sc at 2.91 Å", "against": "the line of As in the perfect crystal", "shift_eV": {"r²SCAN": -0.9, "HSE06": -0.9, "PBEsol": -0.83}, "agreement_between_methods": "The three methods agree on the sign. They span 0.07 eV, or 8% of their mean size.", "parts_in_r²SCAN_eV": {"initial_state": -0.84, "screening": -0.06}, "alignment_and_images_included_in_r²SCAN_eV": 0.03, "reference_sites_in_r²SCAN": [{"neighbours": "4 B at 2.07 Å"}]}, {"line": "B 1s", "atom": "B6", "which": "the B whose bonds the defect changes most, or one of several such, which is on or near a site of its own, 2.7 Å from the nearest part of the defect", "neighbours_in_r²SCAN": "4 As at 2.04 to 2.11 Å and 1 Sc at 2.67 Å", "against": "the line of B in the perfect crystal", "shift_eV": {"r²SCAN": 0.22, "HSE06": 0.24, "PBEsol": 0.21}, "agreement_between_methods": "The three methods agree on the sign. They span 0.03 eV, or 13% of their mean size.", "parts_in_r²SCAN_eV": {"initial_state": 0.29, "screening": -0.07}, "alignment_and_images_included_in_r²SCAN_eV": 0.03, "reference_sites_in_r²SCAN": [{"neighbours": "4 As at 2.07 Å"}]}, {"line": "As 3d", "atom": "As9", "which": "of the As at and around the defect, the one with the largest positive initial-state shift, which is on or near a site of its own, 3.1 Å from the nearest part of the defect", "neighbours_in_r²SCAN": "4 B at 2.07 to 2.11 Å and 1 Sc at 3.10 Å", "against": "the line of As in the perfect crystal", "shift_eV": {"r²SCAN": 0.27, "HSE06": 0.3, "PBEsol": 0.25}, "agreement_between_methods": "The three methods agree on the sign. They span 0.05 eV, or 18% of their mean size.", "parts_in_r²SCAN_eV": {"initial_state": 0.34, "screening": -0.07}, "alignment_and_images_included_in_r²SCAN_eV": 0.03, "reference_sites_in_r²SCAN": [{"neighbours": "4 B at 2.07 Å"}]}], "structure_in_r²SCAN": {"shape": "One Sc lies between the sites, with 7 As at 2.39 to 3.10 Å and 3 B at 2.67 Å. A 4-fold site of B is empty, 1.03 Å from the Sc.", "largest_force_eV_per_Å": 0.03, "triplet_above_the_closed_shell_at_this_structure_and_k_point_eV": 1.75, "nearest_and_most_shifted_atoms": {"columns": "atom, x, y and z (Å from the defect's middle), and initial-state shift (eV; As 3d and B 1s) from its own site in the perfect crystal, or for one of the defect's own atoms from its reference", "rows": ["Sc1 0.297 0.297 -0.297 –", "As2 -1.381 -1.381 1.381 -0.84", "As3 1.062 1.062 1.838 -0.69", "As4 -1.838 1.062 -1.062 -0.69", "As5 1.062 -1.838 -1.062 -0.69", "B6 2.124 2.124 0.369 +0.29", "B7 2.124 -0.369 -2.124 +0.29", "B8 -0.369 2.124 -2.124 +0.29", "As9 3.291 0.872 -0.871 +0.34", "As10 0.872 3.291 -0.871 +0.34", "As11 0.872 0.872 -3.291 +0.34", "B12 -0.293 -2.649 2.649 -0.12", "B13 -2.649 -2.649 0.293 -0.12", "B14 -2.649 -0.292 2.649 -0.12", "B15 -0.312 -2.800 -2.185 +0.00", "B16 2.185 -2.800 0.313 +0.00"]}, "primitive_cell_Å": ["2.3922 -2.3922 0.0000", "-2.3922 0.0000 -2.3922", "2.3922 2.3922 0.0000"], "supercell_matrix": [[-3, 0, 3], [-3, 0, -3], [-3, -6, -3]], "nearest_image_Å": 14.4}, "run_times": ["r²SCAN relaxation in VASP, with core levels and a triplet's single point (216 atoms): 501 s on 16 vCPUs (Intel Xeon).", "r²SCAN relaxation of the perfect cell in VASP, with core levels (216 atoms): 388 s on 16 vCPUs (AMD EPYC).", "r²SCAN single point in VASP, and its Bader charges in critic2 (216 atoms): 219 s on 16 vCPUs (Intel Xeon).", "r²SCAN single points without a core hole and with each, in VASP, from a semilocal warm-up, 3 runs (216 atoms): 342 to 674 s each on 16 vCPUs (AMD EPYC, Intel Xeon).", "HSE06 single point without a core hole, in VASP, from a semilocal warm-up, 2 runs (216 atoms): 762 to 898 s each on 16 vCPUs (Intel Xeon).", "HSE06 single point with a core hole, in VASP, from a semilocal warm-up, 5 runs (216 atoms): 546 to 1,015 s each on 16 vCPUs (AMD EPYC, Intel Xeon).", "PBEsol single points without a core hole and with each, in VASP, from a semilocal warm-up, 3 runs (216 atoms): 157 to 365 s each on 16 vCPUs (AMD EPYC, Intel Xeon).", "PBEsol single point without a core hole, in VASP, from a semilocal warm-up (216 atoms): 89 s on 16 vCPUs (AMD EPYC)."]}